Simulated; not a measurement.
{"formula": "InGaF6", "space_group": "R-3", "property": "phonon spectrum", "method": {"name": "harmonic phonons by finite displacements in r²SCAN", "program": "The DFT code for the forces and phonopy 4.13 for the interpolation, with our own scripts for the force constants and sums", "known_error": "In our tests of r²SCAN on insulators without moments, the highest optical frequency at Γ, without any longitudinal shift, was typically 1.3% from the measured one (91 crystals) and the entropy at 298 K 1.2% (62), with nine in ten within about 6 and 4%, but one soft polar mode was 30% too low."}, "notes": ["The force constants are from frozen waves at 4 distinct wavevectors, on a superlattice that is at least 10 Å across.", "The LO–TO splitting is from Born charges and ε∞ found by perturbation theory with r²SCAN.", "The optical frequencies at Γ are without the shift of the longitudinal modes.", "The sums over the modes are given whether or not the crystal survives to each temperature, and leave out anharmonicity and thermal expansion.", "An instability between the calculated wavevectors could be missed, as could a weak one to a uniform strain.", "The Debye temperature is that of a Debye spectrum with the same mean frequency, and can lie far from the usual one, which rests on the sound waves.", "The dispersion's lines are in the reciprocal axes of the conventional cell, and run from Γ up to the wave that doubles the primitive cell. A point with * is interpolated, which is least sure for the lowest branches, and can make a real mode imaginary. At ζ = 0 the longitudinal modes have their shift for that direction.", "Wavevectors q are in the reciprocal axes of the conventional cell.", "The remaining notes are on the crystal's structure and ground state.", "The gap of a halide in r²SCAN is typically 25 to 35% too narrow, by our tests."], "values": {"has_imaginary_modes": false, "highest_frequency_cm-1": 633, "optical_frequencies_at_gamma_cm-1": [135, 135, 152, 152, 162, 193, 193, 225, 232, 276, 308, 308, 337, 337, 343, 417, 417, 534, 543, 543, 628], "highest_longitudinal_frequency_at_gamma_cm-1": 633, "frequencies_at_zone_boundary_cm-1": {"q = (0, 1/2, 1)": [59, 59, 86, 135, 143, 146, 159, 166, 196, 198, 226, 247, 253, 271, 314, 347, 362, 398, 418, 533, 535, 539, 555, 604], "q = (1/2, 0, 1/2)": [81, 98, 112, 115, 122, 148, 158, 180, 191, 213, 242, 248, 279, 296, 300, 319, 333, 360, 474, 477, 499, 502, 621, 625], "q = (0, 0, 3/2)": [95, 95, 116, 116, 124, 153, 173, 173, 197, 197, 234, 256, 300, 300, 311, 319, 319, 331, 477, 477, 503, 503, 629, 630]}, "dispersion_cm-1": {"(ζ, 0, 0)": {"ζ = 0": [0, 0, 0, 135, 135, 152, 162, 165, 193, 219, 225, 232, 276, 308, 308, 337, 343, 380, 417, 417, 534, 543, 625, 628], "ζ = 3/8*": [64, 80, 98, 124, 126, 151, 156, 177, 188, 210, 239, 248, 265, 293, 313, 323, 337, 374, 440, 472, 513, 528, 614, 624], "ζ = 3/4*": [56, 91, 109, 121, 142, 149, 154, 181, 188, 209, 226, 250, 278, 297, 304, 326, 342, 362, 453, 476, 503, 535, 613, 621], "ζ = 9/8*": [68, 78, 105, 126, 131, 155, 164, 168, 195, 203, 230, 258, 285, 297, 303, 326, 341, 345, 443, 473, 516, 528, 621, 626], "ζ = 3/2": [59, 59, 86, 135, 143, 146, 159, 166, 196, 198, 226, 247, 253, 271, 314, 347, 362, 398, 418, 533, 535, 539, 555, 604]}, "(ζ, ζ, 0)": {"ζ = 0": [0, 0, 0, 135, 135, 152, 162, 165, 193, 219, 225, 232, 276, 308, 308, 337, 343, 380, 417, 417, 534, 543, 625, 628], "ζ = 1/6*": [44, 72, 82, 121, 132, 152, 162, 173, 192, 204, 233, 251, 269, 302, 312, 320, 333, 379, 431, 454, 517, 539, 616, 626], "ζ = 1/4*": [62, 90, 105, 119, 135, 145, 153, 169, 201, 206, 240, 246, 266, 297, 306, 308, 349, 379, 450, 475, 500, 537, 608, 621], "ζ = 1/3*": [74, 86, 97, 125, 135, 149, 154, 162, 202, 214, 227, 242, 266, 284, 303, 319, 365, 380, 457, 476, 515, 536, 598, 612], "ζ = 1/2": [59, 59, 86, 135, 143, 146, 159, 166, 196, 198, 226, 247, 253, 271, 314, 347, 362, 398, 418, 533, 535, 539, 555, 604]}, "(0, 0, ζ)": {"ζ = 0": [0, 0, 0, 135, 135, 152, 152, 186, 193, 193, 232, 276, 280, 308, 308, 337, 337, 343, 417, 417, 543, 543, 628, 633], "ζ = 3/8*": [32, 32, 42, 134, 134, 154, 154, 182, 195, 195, 232, 273, 285, 307, 307, 334, 334, 342, 424, 424, 540, 540, 628, 633], "ζ = 3/4*": [60, 60, 81, 130, 130, 159, 159, 172, 198, 198, 233, 267, 294, 304, 304, 327, 327, 339, 441, 441, 530, 530, 628, 632], "ζ = 9/8*": [83, 83, 110, 123, 123, 160, 168, 168, 199, 199, 234, 260, 301, 301, 305, 322, 322, 334, 463, 463, 515, 515, 629, 631], "ζ = 3/2": [95, 95, 116, 116, 124, 153, 173, 173, 197, 197, 234, 256, 300, 300, 311, 319, 319, 331, 477, 477, 503, 503, 629, 630]}}, "density_of_states": {"bin_width_cm-1": 40, "percent_of_modes": [1, 5, 7, 15, 9, 9, 9, 9, 7, 5, 2, 5, 4, 6, 2, 7]}, "mean_frequency_cm-1": 290, "mean_frequency_by_element_cm-1": {"In": 184, "Ga": 261, "F": 313}, "debye_temperature_of_the_mean_frequency_K": 557, "widest_gap_cm-1": 19, "branch_groups": [{"branches": 18, "range_cm-1": [0, 398], "kinetic_energy_percent": {"F": 69, "In": 16, "Ga": 15}}, {"branches": 4, "range_cm-1": [417, 543], "kinetic_energy_percent": {"F": 91}}, {"branches": 2, "range_cm-1": [555, 633], "kinetic_energy_percent": {"F": 92}}], "zero_point_energy_meV_per_atom": 54.0, "vibrational_free_energy_meV_per_atom": {"50 K": 54, "100 K": 52, "200 K": 40, "298 K": 20, "600 K": -81, "1000 K": -271}, "vibrational_entropy_J_per_K_mol_atoms": {"50 K": 1.8, "100 K": 6.4, "200 K": 15.9, "298 K": 23.5, "600 K": 39.2, "1000 K": 51.6}, "isochoric_heat_capacity_J_per_K_mol_atoms": {"50 K": 3.9, "100 K": 9.9, "200 K": 17.4, "298 K": 20.7, "600 K": 23.7, "1000 K": 24.5}, "isochoric_specific_heat_at_298_K_J_per_g_K": 0.554, "mean_on_site_force_constant_N_per_m": {"In": 339, "Ga": 366, "F": 140}, "rms_displacement_along_one_axis_at_298_K_Å": {"In": 0.083, "Ga": 0.082, "F": 0.113}, "rms_displacement_along_one_axis_at_0_K_Å": {"In": 0.035, "Ga": 0.038, "F": 0.063}, "rms_displacement_by_axis_at_298_K_Å": {"In": {"c": 0.079, "perpendicular to c": 0.086}, "Ga": {"c": 0.077, "perpendicular to c": 0.084}, "F": {"c": 0.115, "perpendicular to c": 0.112}}}, "structure": {"cell": {"a": 5.102, "c": 13.812}, "sites": [["In", "3a", 0, 0, 0], ["Ga", "3b", 0, 0, 0.5], ["F", "18f", 0.0191, 0.3793, 0.246]], "relaxed_in": "r²SCAN", "starting_structure": "a calculated one from the Alexandria database"}, "ground_state": {"method": "r²SCAN", "program": "dft", "energy_above_hull_meV_per_atom": 0, "magnetic_order": "none"}, "notes_on_the_results": {"notes": ["The zone's boundary is listed only where a wave doubles the cell. The softest mode there has 44% of its kinetic energy on In, 29% on F and 27% on Ga."]}, "run_times": {"this_property": ["r²SCAN single point, 43 runs: from 7 s (8 atoms, 128 k-points) to 22 s (16 atoms, 64 k-points) on 4 vCPUs (AMD EPYC), summing to 12 min.", "r²SCAN DFPT permittivity and Born charges with their ground state (8 atoms, 98 k-points, further k-points of its own for the field's response): 8 s on 16 vCPUs (AMD EPYC).", "phonopy, phonon spectrum and thermal properties from given force constants (8 atoms): 4 s on 4 vCPUs (AMD EPYC).", "phonopy, phonon density of states from given force constants (8 atoms): 2 s on 4 vCPUs (AMD EPYC).", "phonopy, phonon dispersion from given force constants (8 atoms): 1 s on 4 vCPUs (AMD EPYC).", "Together these used 52 vCPU-minutes."]}}